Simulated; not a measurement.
{"formula": "YSc5Pd6", "space_group": "Cmmm", "property": "Bader charges", "method": {"name": "r²SCAN, with Bader's analysis of the density", "program": "our DFT code", "known_error": "In our tests on over 100 crystals, our DFT code's and VASP's mean charges of an element differed by 0.01 e in the median, and by about 0.3 e at most, in perchlorates, where our DFT code's match a calculation with all the electrons."}, "notes": ["A Bader charge is not an oxidation state: in a salt it's usually smaller, and in an alloy it also counts how the atoms share the space.", "Our own script averages the atoms' charges, and gives any maximum of the density on a bond between two like atoms of a non-metal or metalloid to those atoms.", "Electrons between the atoms, as in an electride, count as an atom's unless the density has a maximum there."], "structure": {"cell": {"a": 4.709, "b": 14.175, "c": 6.642}, "sites": [["Y", "2a", 0, 0, 0], ["Sc", "2d", 0, 0, 0.5], ["Sc", "4i", 0, 0.3308, 0], ["Sc", "4j", 0, 0.3338, 0.5], ["Pd", "4l", 0, 0.5, 0.2649], ["Pd", "8n", 0, 0.1721, 0.2554]], "relaxed_in": "r²SCAN", "starting_structure": "a calculated one from the Alexandria database"}, "values": {"mean_charges_e": {"Y": 1.65, "Sc": 1.59, "Pd": -1.6}, "mean_basin_volumes_Å3": {"Y": 14.7, "Sc": 11.1, "Pd": 25.3}}, "ground_state": {"method": "r²SCAN", "program": "our DFT code", "energy_above_hull_meV_per_atom": 18, "magnetic_order": "none"}, "run_times": {"this_property": ["Our DFT code, r²SCAN single point with Bader charges (12 atoms, 384 k-points): 92 s on 4 vCPUs (Intel Xeon)."]}}